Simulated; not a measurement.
{"formula": "Mg2Zn3", "space_group": "Cmce", "property": "orbital make-up of the electronic states", "method": {"name": "r²SCAN, with Löwdin's projections of the states", "program": "our DFT code", "known_error": "In our tests on 61 crystals, our DFT code and VASP agreed within 0.05 eV on a centre and 1 point on a share nine times in ten, but another choice of orbitals often changes a share by 10 to 60% of itself, and typically moves a centre by 0.1 eV, or by 0.3 for an early metal's d and 0.7 for a metal's p."}, "notes": ["Our DFT code projects the states on free atoms' orbitals, made orthogonal by Löwdin's method, and our own script averages over energy, so counts and shares are approximate.", "A shell's centre is the mean energy of the middle 80% of its filled states, over all its element's atoms, and its marks are the means around their 10% and 90% points. Its count includes its share of the bonds, so a formally empty shell has one too.", "In our tests against measurement (in arXiv:1505.05245 and arXiv:2007.11150), r²SCAN put the d states of Zn and Cd 1.6 to 3.2 eV too high.", "Energies are from the Fermi level, and states are counted down to −17 eV. A shell may have gaps between its marks, so its centre is a mean and needn't be a level. Weight in a distant band can pull a mark far out, and the centre too.", "Densities of states are of both spins, and are converged to about 5%, except beside narrow peaks and in dips. Those at the Fermi level are averaged over about 0.1 eV, so beside a steep edge they take in its tail."], "caution": "Some of these results are doubtful; see the notes after them.", "values": {"filled_shells": {"Zn 3d": {"electrons_per_atom": 10.0, "centre_eV": -7.89, "lower_mark_eV": -8.5, "upper_mark_eV": -7.4}}, "states_at_the_fermi_level_per_eV_per_atom": 0.21, "mean_states_per_eV_per_atom_in_ranges_from_the_fermi_level": {"−1.5 to 0 eV": 0.3, "−0.3 to 0 eV": 0.15, "0 to 0.3 eV": 0.27, "0 to 1.5 eV": 0.29}, "shares_at_the_fermi_level_percent": {"Zn 3d": 1, "the rest": 99}, "states_at_the_fermi_level_per_eV_per_atom_of_its_element": {"Zn 3d": 0.004}}, "structure": {"cell": {"a": 5.112, "b": 9.22, "c": 7.436}, "sites": [["Mg", "8f", 0, 0.1489, 0.4024], ["Zn", "4a", 0, 0, 0], ["Zn", "8e", 0.25, 0.39, 0.25]], "relaxed_in": "r²SCAN", "starting_structure": "a calculated one from the Alexandria database"}, "ground_state": {"method": "r²SCAN", "program": "our DFT code", "energy_above_hull_meV_per_atom": 49, "magnetic_order": "none"}, "notes_on_the_results": {"notes": ["Within 1.5 eV of the Fermi level the density of states, per eV and atom and averaged over about 0.1 eV, is highest (0.38) at −1.20 eV. Within 1.5 eV of the Fermi level it is lowest (0.14) at −0.20 eV.", "The rest of the states lies in shells that aren't named, such as most elements' outer s, or in no orbital, as between the atoms. At the Fermi level it is so large that the named shells are a poor description. Most metals' empty p shells aren't projected on, so their neighbours' counts and shares take in part of that weight."]}, "run_times": {"this_property": ["Our DFT code, r²SCAN single point with density of states (10 atoms, 320 k-points, 2,025-point k-mesh for the density of states): 19 s on 16 vCPUs (AMD EPYC)."]}}